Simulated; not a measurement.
{"formula": "BaTeS3", "space_group": "Pnma", "property": "point defect", "of": {"defect": "Ba on Te's site"}, "method": {"name": "r²SCAN+rVV10 supercell at one k-point, searched from several starting structures in PBEsol, corrected for its size, and set against HSE06's band edges", "program": "VASP 6.6.1, with our DFT code for the band edges and the permittivity, and pydefect 0.10.1 for the correction"}, "notes": ["Charges from +4 to −2 were calculated, in a supercell of 60 atoms whose images lie 10.2 Å apart. There, at one mean-value k-point, away from Γ, VASP relaxed 22 defect structures with PBEsol, and then, with r²SCAN+rVV10, the best at each charge that the defect held. A relaxation stops, often at its first step in the second functional, once it is predicted to gain under 4 meV more in the first or 8 meV in the second, and that gain is counted. One that runs out of steps may have up to 50 meV left. The size correction (after Kumagai and Oba) uses a static permittivity of 11.0 to 17.4 by axis.", "The remaining notes are on the crystal's structure and ground state.", "The gap in r²SCAN+rVV10 is typically 20 to 30% too narrow, by our tests."], "values": {"host_band_gap_eV": 2.68, "stable_charges": [4, 2, 0, -2], "further_charges_may_be_stable": true, "transition_levels": [{"charges": "+4/+2", "above_valence_band_eV": 0.2, "below_conduction_band_eV": 2.48}, {"charges": "+2/0", "above_valence_band_eV": 1.07, "below_conduction_band_eV": 1.61}, {"charges": "0/-2", "above_valence_band_eV": 1.4, "below_conduction_band_eV": 1.28}], "formation_energy_with_fermi_level_at_valence_band_top_eV": {"+4": -0.02, "+2": 0.39, "+1": 1.75, "0": 2.53, "-2": 5.33}, "formation_energy_with_fermi_level_in_mid_gap_eV": 2.53, "growth_for_these_energies": {"favours_the_defect": "most", "chemical_potentials_from_elements_at_0_K_eV": {"Ba": -4.7, "Te": -0.16}, "in_equilibrium_with": ["solid BaS₃ from the Materials Project", "solid BaS from the Materials Project"]}, "opposite_growth": {"chemical_potentials_from_elements_at_0_K_eV": {"Ba": -5.45, "Te": 0.0}, "in_equilibrium_with": ["elemental S", "elemental Te"], "adds_to_formation_energy_eV": 0.91}, "capture_of_a_carrier": {"charge_before": 1, "captures": "hole", "zero_phonon_line_eV": 1.36, "relaxation_energy_eV": 0.99, "mean_phonon_energy_meV": 16, "huang_rhys_factor": 60.9, "classical_barrier_to_nonradiative_capture_eV": 0.03, "emission_peak_if_radiative_eV": null, "emission_width_at_300_K_eV": null}}, "structure": {"cell": {"a": 7.435, "b": 6.912, "c": 10.981}, "sites": [["Ba", "4c", 0.245, 0.25, 0.0869], ["Te", "4c", 0.4767, 0.25, 0.7552], ["S", "4c", 0.1309, 0.25, 0.5556], ["S", "8d", 0.1232, 0.514, 0.8416]], "relaxed_in": "r²SCAN+rVV10", "starting_structure": "a calculated one from the Materials Project"}, "ground_state": {"method": "r²SCAN+rVV10", "program": "our DFT code", "energy_above_hull_meV_per_atom": 0, "magnetic_order": "none"}, "notes_on_the_results": {"notes": ["Aligned by the mean electrostatic potential, HSE06's valence-band top lies 0.33 eV below r²SCAN+rVV10's, and its conduction-band bottom 0.25 eV above r²SCAN+rVV10's, whose gap is 2.11 eV with the supercell's settings. These values leave out spin–orbit coupling, which narrows the ground state's gap by 0.03 eV. Unless it is said below, a deep level stays put while those edges move, so its depth changes by that edge's shift.", "The level (+4/+2) is where those two charges cross, but the charge +3 may be stable between them, since its electron might trap itself in so polar a crystal, and no distortion that would trap it was calculated. The charge of +2 may not be stable at all, since the state at a charge of +3 may lie lower. The level (+2/0) takes more than one electron at once (negative U), and there the charge +1 lies 0.29 eV higher. The level (0/−2) is where those two charges cross, but the charge −1 may be stable between them, since the search for a trapped hole found only one that has at most a quarter of its orbital on any one atom, and whose depth this method can't give. Such a carrier can still be a small polaron that one atom shares with its neighbours. By r²SCAN or r²SCAN+rVV10, with the self-interaction taken out, most that we examined had over two thirds of their orbital on seven atoms. The charge of 0 may not be stable at all, since the state at a charge of −1 may lie lower.", "At a charge of −2, it has 6 S at 2.94 to 3.34 Å, where Te had 5 S at 2.37 to 3.34 Å, and lies 0.5 Å off the site, and one S atom has moved 1.1 Å away from the defect's site. At a charge of 0, it has 6 S at 2.93 to 3.57 Å, where Te had 4 S at 2.37 to 3.34 Å, and lies 1.1 Å off the site, and one S atom has moved 1.2 Å away from the defect's site, and two S have formed a bond of 2.10 Å. At a charge of +2, it has 6 S at 2.97 to 3.35 Å, where Te had 3 S at 2.38 Å, and lies 1.5 Å off the site, and one S atom has moved 1.9 Å away from the defect's site, and two S have formed a bond of 2.04 Å. At a charge of +4, it has 7 S at 3.13 to 3.68 Å and 2 Te at 3.65 to 3.72 Å, where Te had 5 S at 2.37 to 3.34 Å and 2 Te at 3.72 Å, and lies 0.9 Å off the site, and one S atom has moved 1.8 Å away from the defect's site, and two S have formed a bond of 2.01 Å.", "At a charge of +1 the defect can capture a hole from the valence-band top, which frees 1.36 eV. The atoms then move, by 12.3 amu^½ Å in mass-weighted distance, and give 0.99 eV to phonons, so the emission peaks at 0.37 eV. Of that relaxation, 0.12 eV is the correction for the cell's size, mostly for the ions' polarisation beyond it. The motion and its forces are only those within the cell. By the forces that set off that motion, the phonons' mean energy is 16 meV, and so the Huang–Rhys factor is 61. That makes the band 0.30 eV wide at half its height in the cold, and 0.54 eV at 300 K. The two states' parabolas cross 0.03 eV up, which is the classical barrier to capture without light. Any error in HSE06's gap passes into these energies. This capture is at the level (+2/+1), 1.36 eV above the valence-band top and 1.32 eV below the conduction-band bottom. That isn't among the levels above, since the state at a charge of +1 misses being stable by 0.29 eV where it comes nearest. In that state, with one unpaired electron and 45% of the atoms' spin on one Te, it has 6 S at 2.92 to 3.35 Å, where Te had 3 S at 2.38 Å, and lies 1.3 Å off the site, and one S atom has moved 1.2 Å away from the defect's site, and two S have formed a bond of 2.11 Å. Stiff modes rule the phonons' mean energy, so the Huang–Rhys factor is a lower bound. By these energies so much of what the capture frees goes to phonons that it would hardly give light, so its peak and width are only for information. In our tests in GaN, this method's emission peaks were 0.15 to 0.9 eV too low.", "These further numbers aren't settled. A state at a charge of +3 isn't counted, since some of the charge is in a band. A state at a charge of −1 isn't counted, since a carrier might trap itself more deeply. If they are counted, then by r²SCAN+rVV10's own states, at +4, +3, +2, +1, 0, −1 and −2, the metastable (+4/+3) lies 0.76 eV above the valence-band top, and the metastable (−1/−2) lies 1.30 eV above the valence-band top. A carrier in a wide orbital is counted from its band edge there, and moves with it from r²SCAN to HSE06. The energy of a hole in a wide orbital depends on the cell. At its one k-point, the perfect crystal's highest filled level lies 0.10 eV below the valence-band top. At a charge of −1 the search for a trapped hole found one that is bound by 1.24 eV, but only 18% of it lies on its leading atom. The distortion that traps the hole costs 0.49 eV, so that its light would peak at 0.95 eV.", "With the Fermi level less than 0.02 eV below the conduction-band bottom its energy is below zero, so it would form until it had pushed the Fermi level back.", "The level (+4/+2) lies inside r²SCAN's own valence band, and would leave the gap if it moved with that edge to HSE06's. This Ba has no valence electron left to give once the defect's charge is −2, so at 0, +2 and +4 the further holes are on the host's atoms. Only the nearest neighbours are listed, so longer bonds may be left out. HSE06 often makes so wide a gap too narrow, by a few tenths of an eV or, in the widest, by over 2 eV, so levels may lie further from one edge or both than is given, and one just inside the true gap may be missed. The edges' error also passes into the formation energies of charged states, and of those with a shallow or localised carrier."], "on_the_method": {"known_error": "This sort of defect wasn't checked systematically, but donors' levels deeper than 0.1 eV were 0.4 eV from measured ones on average, and anion vacancies' 0.6 eV; formation energies were 0.5 eV off for Schottky and Frenkel pairs, nearly all in halides, and a like calculation of neutral oxygen vacancies was 0.8 eV off."}}, "run_times": {"this_property": ["Our DFT code, r²SCAN single point, 2 runs (20 atoms): 11 s (24 k-points) and 19 s (72 k-points) on 4 vCPUs (AMD EPYC).", "Our DFT code, r²SCAN single point with band energies, 2 runs (20 atoms, 24 k-points): 7 s (bands at 16 k-points) and 10 s (bands at 44 k-points) on 16 vCPUs (AMD EPYC).", "Our DFT code, r²SCAN single point with band energies (20 atoms, 24 k-points, bands at 14 k-points): 16 s on 4 vCPUs (AMD EPYC).", "Our DFT code, HSE06 single point with band energies (20 atoms, 24 k-points, bands at 3 k-points): 2.4 min on 32 vCPUs (AMD EPYC).", "Our DFT code, r²SCAN single point with band energies (20 atoms, 54 k-points, bands at 4 k-points): 27 s on 4 vCPUs (AMD EPYC).", "Our DFT code, r²SCAN DFPT Γ-point phonons, permittivity and Born charges with their ground state (20 atoms, 36 k-points, 75-point k-mesh for the density and further k-points of its own for the field's response): 2.1 min on 16 vCPUs (AMD EPYC).", "Our DFT code, r²SCAN DFPT Γ-point phonons with their ground state (20 atoms, 96 k-points): 2.2 min on 16 vCPUs (AMD EPYC).", "pydefect, finite-size charge corrections, 34 runs: 2 to 8 s each on 4 vCPUs, summing to 88 s.", "Its runs, timed or not, include those on the perfect crystal, and any on an element, but not those behind its hull of competing phases."]}}